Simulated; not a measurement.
{"formula": "SrCaZnSb2", "space_group": "Cmc2_1", "property": "Bader charges", "method": {"name": "r²SCAN+rVV10, with Bader's analysis of the density", "program": "our DFT code", "known_error": "In our tests on over 100 crystals, our DFT code's and VASP's mean charges of an element differed by 0.01 e in the median, and by about 0.3 e at most, in perchlorates, where our DFT code's match a calculation with all the electrons."}, "notes": ["Sites are numbered by element in the order of the structure's list, and are given only where an element's atoms differ by 0.05 e or more.", "A Bader charge is not an oxidation state: in a salt it's usually smaller, and in an alloy it also counts how the atoms share the space.", "Our own script averages the atoms' charges, and gives any maximum of the density on a bond between two like atoms of a non-metal or metalloid to those atoms.", "The values leave out spin–orbit coupling.", "The remaining notes are on the crystal's structure and ground state.", "With spin–orbit coupling a gap in r²SCAN+rVV10 is usually too narrow, so it needn't be nearer the real one than the gap without."], "caution": "The crystal's structure or ground state is in some doubt; see the notes after the results.", "values": {"mean_charges_e": {"Sr": 1.43, "Ca": 1.37, "Zn": 0.17, "Sb": -1.49}, "charges_of_unlike_sites_e": {"Sb1": -1.46, "Sb2": -1.52}, "mean_basin_volumes_Å3": {"Sr": 21.8, "Ca": 14.3, "Zn": 18.7, "Sb": 45.7}}, "structure": {"cell": {"a": 4.585, "b": 17.621, "c": 7.234}, "sites": [["Sr", "4a", 0, 0.202, 0], ["Ca", "4a", 0, 0.0168, 0.282], ["Zn", "4a", 0, 0.41, 0.1233], ["Sb", "4a", 0, 0.1629, 0.5261], ["Sb", "4a", 0, 0.4365, 0.5027]], "relaxed_in": "r²SCAN+rVV10", "starting_structure": "a calculated one from the Open Quantum Materials Database"}, "ground_state": {"method": "r²SCAN+rVV10", "program": "our DFT code", "energy_above_hull_meV_per_atom": 0, "magnetic_order": "none"}, "notes_on_the_results": {"notes": ["The remaining notes are on the crystal's structure and ground state.", "In r²SCAN+rVV10, a gap as narrow as this crystal's is often half the real one, or less."]}, "run_times": {"this_property": ["Our DFT code, r²SCAN+rVV10 single point with Bader charges (10 atoms, 160 k-points): 44 s on 4 vCPUs (AMD EPYC)."]}}